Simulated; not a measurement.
{"formula": "ZnS", "space_group": "F-43m", "property": "a dopant's or impurity's charge states, levels and formation energy", "of": {"defect": "interstitial Ni"}, "series": ["Guests between the atoms in ZnS (F-43m)", "Ni between the atoms in different crystals"], "results": {"r²SCAN": {"method": {"name": "r²SCAN supercell at one k-point, searched from several starting structures in PBEsol, corrected for its size, and set against HSE06's band edges, with the energies of the states that are stable or nearly so from a larger supercell of 128 atoms", "program": "VASP 6.6.1 for the supercells and the alignment of the band edges, and our DFT code for the host's permittivities, gap in HSE06 and competing phases, with our own scripts for the search, the relaxations and the size correction", "known_error": "As it's run here, against 10 measured levels of interstitials (all in Si or Ge), this method was 0.08 eV off on average, or 7% of the gap (18% at worst), where guessing mid-gap is 27% off. Any that it didn't find in the gap (2) count as at its edge. That passed our mark. The tests of the method as it's run here weren't blind: the calculation, and our rules for which values count, were refined after results on those cases had been seen, though nothing was fitted to them. Formation energies were checked only for 8 interstitial 3d metals in Si, and were 0.43 eV (16%) from measured ones on average, and mostly too low.", "formation_energies": "They are VASP's, all raised by 0.02 eV, which is our DFT code's difference from it on single points at a charge of 0, each with its own elements. That is because VASP's PAW files here are lighter."}, "values": {"host_band_gap_in_HSE06_eV": 3.38, "stable_charges": [2, 1, 0], "further_charges_may_be_stable": true, "transition_levels": [{"charges": "+2/+1", "above_valence_band_eV": 0.6, "below_conduction_band_eV": 2.77}, {"charges": "+1/0", "above_valence_band_eV": 1.68, "below_conduction_band_eV": 1.69}], "formation_energy_with_fermi_level_at_valence_band_top_eV": {"+2": -0.13, "+1": 0.47, "0": 2.15}, "formation_energy_with_fermi_level_in_mid_gap_eV": 2.15, "growth_for_these_energies": {"favours_the_defect": "most", "chemical_potentials_from_elements_at_0_K_eV": {"Ni": 0.0}, "in_equilibrium_with": ["elemental Ni"]}, "unpaired_electrons": {"+2": 2, "+1": 1, "0": 0}, "capture_of_a_carrier": {"charge_before": 1, "captures": "electron", "zero_phonon_line_eV": 1.69, "relaxation_energy_eV": 0.35, "mean_phonon_energy_meV": 26, "huang_rhys_factor": 13.4, "classical_barrier_to_nonradiative_capture_eV": 1.29, "emission_peak_if_radiative_eV": 1.34, "emission_width_at_300_K_eV": 0.33}}, "bader_charges": {"method": "Bader's partition of r²SCAN's density in our DFT code, on VASP's structures and spins, in units of e. They are usually much smaller than formal charges.", "by_the_cell's_charge": {"+2": {"guest": 0.77, "nearest_neighbours": [{"element": "Zn", "count": 1, "mean_charge": 0.97, "in_the_perfect_crystal": 0.97}, {"element": "S", "count": 4, "mean_charge": -0.95, "in_the_perfect_crystal": -0.97}]}, "+1": {"guest": 0.44, "nearest_neighbours": [{"element": "Zn", "count": 3, "mean_charge": 0.95, "in_the_perfect_crystal": 0.97}, {"element": "S", "count": 3, "mean_charge": -0.96, "in_the_perfect_crystal": -0.97}]}, "0": {"guest": 0.15, "nearest_neighbours": [{"element": "Zn", "count": 3, "mean_charge": 0.93, "in_the_perfect_crystal": 0.97}, {"element": "S", "count": 3, "mean_charge": -0.99, "in_the_perfect_crystal": -0.97}]}}}, "second_code": {"method": "Our DFT code repeated the stable states in r²SCAN as single points on VASP's structures and spins, with its own PAW files and its own energies of the elements. It then searched each for a lower electronic state, with the spin free and the atoms held. The structures, the band edges, any change in a larger supercell and any hydrogen-like estimate are taken from the first calculation, so those aren't checked.", "levels_above_valence_band": {"(+2/+1)": {"VASP_eV": 0.6, "dft_eV": 0.62, "difference_as_percent_of_the_gap": 0.6}, "(+1/0)": {"VASP_eV": 1.68, "dft_eV": 1.72, "difference_as_percent_of_the_gap": 1.1}}, "formation_energy_from_the_elements_in_mid_gap": {"VASP_eV": 2.13, "dft_eV": 2.15, "difference_as_percent": 0.9}, "search_by_charge": {"+2": "It found no state more than 0.05 eV lower.", "+1": "It found no state more than 0.05 eV lower.", "0": "It found no state more than 0.05 eV lower."}}, "g0w0": {"method": "Our DFT code ran G₀W₀ from r²SCAN, without spin–orbit coupling, on the host's own cell, with a k-mesh of 4×4×4, and on the defect's closed shells, with the supercell's 54 sites and one k-point. A closed shell's quasiparticle gives the level with the atoms held, and our own code corrects that for the cell's size, taking its charge as a point. VASP's energy of the relaxation that follows is added where an electron leaves, and subtracted where one arrives. A level that takes several electrons at once is the mean of its steps. These levels weren't converged in the cell's size or checked against measurements, and a d or f level can depend strongly on the functional from which G₀W₀ starts.", "host's_gap_eV": 3.77, "levels": {"(+1/0)": {"r²SCAN's_level_as_percent_of_HSE06's_gap": 50, "G₀W₀'s_level_above_its_valence_band_eV": 2.23, "as_percent_of_its_gap": 59, "steps": [{"from_charge": 0, "to_charge": 1, "G₀W₀'s_level_with_the_atoms_held_eV": 1.88, "r²SCAN's_relaxation_energy_eV": 0.34}]}}}}, "HSE06": {"method": {"name": "HSE06 supercell at one k-point, with the atoms relaxed from where r²SCAN left them after a search in PBEsol, and corrected for its size, with r²SCAN's changes of energy in a larger supercell of 128 atoms", "program": "Our DFT code, after the semilocal runs in VASP 6.6.1, with our own scripts for the search, the relaxations and the size correction", "known_error": "As it's run here, against 9 measured levels of interstitials (all in Si or Ge), this method was 0.13 eV off on average, or 12% of the gap (28% at worst), where guessing mid-gap is 26% off. Any that it didn't find in the gap (2) count as at its edge. That missed our pass mark, since it lacked over a fifth of the levels. It gave no value for 1 more. The tests of the method as it's run here weren't blind: the calculation, and our rules for which values count, were refined after results on those cases had been seen, though nothing was fitted to them."}, "values": {"host_band_gap_eV": 3.38, "stable_charges": [2, 1, 0], "further_charges_may_be_stable": true, "transition_levels": [{"charges": "+2/+1", "above_valence_band_eV": 0.4, "below_conduction_band_eV": 2.98}, {"charges": "+1/0", "above_valence_band_eV": 2.27, "below_conduction_band_eV": 1.11}], "capture_of_a_carrier": {"charge_before": 0, "captures": "hole", "zero_phonon_line_eV": 2.27, "relaxation_energy_eV": 0.49, "mean_phonon_energy_meV": 23, "huang_rhys_factor": 21.6, "classical_barrier_to_nonradiative_capture_eV": 1.62, "emission_peak_if_radiative_eV": 1.78, "emission_width_at_300_K_eV": 0.39}}}, "DD-RSH-CAM": {"method": {"name": "DD-RSH-CAM supercell at one k-point, with the atoms relaxed from where r²SCAN left them after a search in PBEsol, and corrected for its size, with r²SCAN's changes of energy in a larger supercell of 128 atoms", "program": "Our DFT code, after the semilocal runs in VASP 6.6.1, with our own scripts for the search, the relaxations and the size correction", "known_error": "As it's run here, against 9 measured levels of interstitials (all in Si or Ge), this method was 0.23 eV off on average, or 20% of the gap (54% at worst), and mostly too high, where guessing mid-gap is 26% off. Any that it didn't find in the gap (2) count as at its edge. That missed our pass mark, since it lacked over a fifth of the levels. It gave no value for 1 more. The tests of the method as it's run here weren't blind: the calculation, and our rules for which values count, were refined after results on those cases had been seen, though nothing was fitted to them."}, "values": {"host_band_gap_eV": 4.09, "stable_charges": [2, 1, 0], "further_charges_may_be_stable": true, "transition_levels": [{"charges": "+2/+1", "above_valence_band_eV": 1.71, "below_conduction_band_eV": 2.38}, {"charges": "+1/0", "above_valence_band_eV": null, "below_conduction_band_eV": null}], "capture_of_a_carrier": {"charge_before": 2, "captures": "electron", "zero_phonon_line_eV": 2.38, "relaxation_energy_eV": 0.43, "mean_phonon_energy_meV": 29, "huang_rhys_factor": 14.7, "classical_barrier_to_nonradiative_capture_eV": 2.25, "emission_peak_if_radiative_eV": 1.96, "emission_width_at_300_K_eV": 0.37}}}}, "agreement": "The functionals r²SCAN, HSE06 and DD-RSH-CAM agree that this defect can turn positive (a donor level), and that it is stable at a charge of +2, +1 and 0. A level counts here however deep it is, and needn't dope the crystal. Further charges may be stable in each. Of the levels that can be compared, (+2/+1) differs most: r²SCAN, HSE06 and DD-RSH-CAM put it 18%, 12% and 42% of the way up their gaps, and differ by 30% of the gap. Levels that aren't settled in DD-RSH-CAM are left out of this comparison, and may differ more. These results aren't independent: the hybrids start from r²SCAN's structures and spins, or from each other's, and try no other charge, and r²SCAN takes HSE06's band edges.", "formation_energy_from_the_elements_in_mid_gap": {"about": "The guest comes from its element at 0 K, and any atom that it replaces returns to its own, so no compound limits their chemical potentials. The Fermi level is in the middle of HSE06's gap, and each method has its own lowest charge there. The elements have r²SCAN's structures and magnetic orders in each method, but for weak moments and moves worth under 0.05 eV, and any change that r²SCAN found in a larger supercell is added in each. Unless it's noted otherwise, the r²SCAN and rev-vdW-DF2 values are VASP's, shifted by our DFT code's difference from it on single points in r²SCAN. The HSE06 value comes from the same code and supercells as its levels, with no dispersion forces. The rev-vdW-DF2 value comes from single points in VASP on r²SCAN's structures and spins, at each charge within 0.5 eV of the lowest in r²SCAN. HSE06's and rev-vdW-DF2's formation energies haven't been checked against measurements. The charge in mid-gap is 0 in r²SCAN, +1 in HSE06, 0 in rev-vdW-DF2. HSE06's value rests on elemental Ni, and a hybrid is poorly suited to a magnetic metal.", "r²SCAN": {"program": "VASP, shifted towards our DFT code", "charge": 0, "energy_eV": 2.15}, "HSE06": {"program": "our DFT code", "charge": 1, "energy_eV": 1.37, "by_charge_with_fermi_level_at_valence_band_top_eV": {"+2": -0.72, "+1": -0.32, "0": 1.95}}, "rev-vdW-DF2": {"program": "VASP, shifted towards our DFT code", "charge": 0, "energy_eV": 2.06}, "agreement": {"on_the_sign": "they agree", "spread_eV": 0.78, "spread_as_percent_of_the_mean_size": 42}}, "explaining_quantities": {"about": "These are for the first supercell, and the charges that came out stable, except those whose energy is only an estimate. Each functional relaxes from the last one's structure, and stops once it's predicted to gain under 8 meV more (16 in r²SCAN, after its first step), so distances may be a few hundredths of an Å off its own minimum, or still the last one's. One k-point can split bonds that should be equal, by as much as 6% for a soft centre in a narrow gap, and so a splitting of that size doesn't show a real distortion. A guest's move off its site may be false too. Orbitals are Kohn–Sham ones at the supercell's one k-point, which misses the band edges, and count from that functional's own valence-band top with no correction for the cell's charge, so they aren't transition levels. The nearest atoms needn't all be bonded.", "host_band_edges_on_r²SCAN's_structure_with_the_mean_potentials_aligned": {"r²SCAN": {"valence_band_top_eV": 0.0, "conduction_band_bottom_eV": 2.7}, "HSE06": {"valence_band_top_eV": -0.45, "conduction_band_bottom_eV": 2.92}}, "host_static_permittivity_in_r²SCAN_principal_values": [8.5, 8.5, 8.5], "r²SCAN": {"moments_and_shares": "within VASP's atomic spheres", "by_charge": {"+2": {"nearest_atoms_Å": {"S": [2.3, 2.3, 2.3, 2.32], "Zn": [2.79, 2.86, 2.86, 2.87, 2.87, 2.87]}, "largest_move_of_a_host_atom_Å": 0.17, "the_cell's_moment_μB": 2, "moment_on_the_guest_μB": 1.31, "highest_filled_orbital": {"eV": -0.14, "percent_on_the_guest": 2}, "lowest_empty_orbital": {"eV": 0.54, "percent_on_the_guest": 75}}, "+1": {"nearest_atoms_Å": {"S": [2.21, 2.23, 2.26], "Zn": [2.51, 2.54, 2.54]}, "largest_move_of_a_host_atom_Å": 0.17, "the_cell's_moment_μB": 1, "moment_on_the_guest_μB": 0.78, "highest_filled_orbital": {"eV": 0.51, "percent_on_the_guest": 86}, "lowest_empty_orbital": {"eV": 1.38, "percent_on_the_guest": 78}}, "0": {"no_atom_moved_in_this_functional": true, "nearest_atoms_Å": {"S": [2.22, 2.23, 2.25], "Zn": [2.42, 2.44, 2.45]}, "largest_move_of_a_host_atom_Å": 0.09, "the_cell's_moment_μB": 0, "highest_filled_orbital": {"eV": 1.44, "percent_on_the_guest": 80}, "lowest_empty_orbital": {"eV": 3.6, "percent_on_the_guest": 4}}}}, "HSE06": {"moments_and_shares": "Hirshfeld's and Voronoi's, in our DFT code", "by_charge": {"+2": {"nearest_atoms_Å": {"S": [2.3, 2.3, 2.3, 2.31], "Zn": [2.8, 2.86, 2.86]}, "largest_move_of_a_host_atom_Å": 0.18, "the_cell's_moment_μB": 2, "moment_on_the_guest_μB": 1.52, "highest_filled_orbital": {"eV": -0.19, "percent_on_the_guest": 0}, "lowest_empty_orbital": {"eV": 1.74, "percent_on_the_guest": 66}}, "+1": {"nearest_atoms_Å": {"S": [2.34, 2.35, 2.36, 2.36], "Zn": [2.75, 2.77, 2.78, 2.78, 2.79, 2.85]}, "largest_move_of_a_host_atom_Å": 0.1, "the_cell's_moment_μB": 1, "moment_on_the_guest_μB": 0.92, "highest_filled_orbital": {"eV": 0.25, "percent_on_the_guest": 53}, "lowest_empty_orbital": {"eV": 3.51, "percent_on_the_guest": 66}}, "0": {"no_atom_moved_in_this_functional": true, "nearest_atoms_Å": {"S": [2.22, 2.23, 2.25], "Zn": [2.42, 2.44, 2.45]}, "largest_move_of_a_host_atom_Å": 0.09, "the_cell's_moment_μB": 0, "highest_filled_orbital": {"eV": 1.3, "percent_on_the_guest": 60}, "lowest_empty_orbital": {"eV": 4.33, "percent_on_the_guest": 2}}}}, "DD-RSH-CAM": {"moments_and_shares": "Hirshfeld's and Voronoi's, in our DFT code", "by_charge": {"+2": {"nearest_atoms_Å": {"S": [2.33, 2.33, 2.33, 2.33], "Zn": [2.84, 2.88, 2.88, 2.89, 2.89, 2.9]}, "largest_move_of_a_host_atom_Å": 0.19, "the_cell's_moment_μB": 2, "moment_on_the_guest_μB": 1.81, "highest_filled_orbital": {"eV": -0.21, "percent_on_the_guest": 0}, "lowest_empty_orbital": {"eV": 4.12, "percent_on_the_guest": 61}}, "+1": {"nearest_atoms_Å": {"S": [2.35, 2.35, 2.37, 2.38], "Zn": [2.77, 2.77, 2.78, 2.8, 2.8, 2.85]}, "largest_move_of_a_host_atom_Å": 0.12, "the_cell's_moment_μB": 1, "moment_on_the_guest_μB": 0.98, "highest_filled_orbital": {"eV": 0.02, "percent_on_the_guest": 43}, "lowest_empty_orbital": {"eV": 4.93, "percent_on_the_guest": 6}}}}}, "structure": {"host": {"relaxed_in": "r²SCAN", "relaxed_by": "our DFT code", "cell": {"a": 5.39}, "sites": [["Zn", "4a", 0, 0, 0], ["S", "4c", 0.25, 0.25, 0.25]], "starting_structure": "a measured one from the Crystallography Open Database"}, "defect_in_r²SCAN": {"supercell_vectors_Å": [[-8.085, 0.0, 8.085], [0.0, 8.085, 8.085], [-8.085, 8.085, 0.0]], "the_16_nearest_atoms_from_the_guest_by_charge_Å": {"+2": [["S", -1.33, 1.34, 1.32], ["S", 1.32, 1.34, -1.33], ["S", -1.35, -1.3, -1.35], ["S", 1.35, -1.31, 1.36], ["Zn", 0.0, -2.79, -0.01], ["Zn", 2.86, 0.04, -0.02], ["Zn", -0.02, 0.04, 2.86], ["Zn", -2.87, 0.04, 0.01], ["Zn", 0.01, 0.04, -2.87], ["Zn", 0.0, 2.87, 0.0], ["S", -1.36, -4.03, 1.36], ["S", 1.36, -4.03, -1.36], ["S", 4.06, -1.35, -1.37], ["S", -1.37, -1.35, 4.06], ["S", -4.07, -1.35, 1.36], ["S", 1.36, -1.35, -4.07]], "+1": [["S", 0.96, -0.94, 1.75], ["S", -1.77, -0.94, -0.97], ["S", 0.97, 1.79, -0.98], ["Zn", -0.38, -2.46, 0.36], ["Zn", 2.48, 0.43, 0.32], ["Zn", -0.34, 0.42, -2.49], ["S", -1.73, 1.76, 1.72], ["Zn", -0.41, 0.44, 3.12], ["Zn", -3.13, 0.44, 0.39], ["Zn", -0.39, 3.16, 0.38], ["S", 0.99, -3.68, -1.0], ["S", 3.7, -0.97, -1.01], ["S", 1.0, -0.97, -3.71], ["Zn", 2.32, -2.29, -2.34], ["S", -1.74, -3.68, 1.73], ["S", 3.69, 1.76, 1.72]], "0": [["S", 0.94, -0.92, 1.79], ["S", -1.8, -0.92, -0.95], ["S", 0.94, 1.81, -0.95], ["Zn", -0.4, -2.36, 0.39], ["Zn", 2.37, 0.42, 0.38], ["Zn", -0.39, 0.42, -2.38], ["S", -1.78, 1.79, 1.77], ["Zn", -0.42, 0.44, 3.1], ["Zn", -3.11, 0.44, 0.41], ["Zn", -0.42, 3.13, 0.41], ["S", 0.95, -3.65, -0.96], ["S", 3.67, -0.94, -0.96], ["S", 0.96, -0.94, -3.67], ["Zn", 2.28, -2.26, -2.29], ["S", -1.76, -3.63, 1.75], ["S", 3.64, 1.77, 1.75]]}}}, "notes": {"on all the methods": ["Charges from +4 to 0 were calculated, in a supercell of 54 atoms whose images lie 11.4 Å apart. There, at one mean-value k-point, away from Γ, VASP relaxed 100 defect structures with PBEsol, and then, with r²SCAN, the best at each charge that the defect held. A relaxation stops, often at its first step in the second functional, once it is predicted to gain under 4 meV more in the first or 8 meV in the second (16 after its first step), and that gain is counted. One that runs out of steps may have up to 50 meV left. The size correction (after Kumagai and Oba) uses a static permittivity of 8.5. Of the structures in PBEsol, 64 began from random places, at charges of +2, +1 and 0. An earlier best structure at each such charge was also relaxed further in PBEsol, towards a tolerance of 0.2 meV. Where PBEsol left other forms near the best there, the lowest few were relaxed in r²SCAN too. Last, six in PBEsol began from the best structure of a nearby charge. That stage found no clearly lower state that is counted. Since the first supercell's size can decide between close structures, three more of them, at a charge of +1, were relaxed in r²SCAN in a larger one too. No clearly lower state came of that.", "Only its likeliest places and some random ones were calculated, so a lower one may have been missed.", "A guest that takes a host atom's site, and leaves that atom between the others, can count as this defect too, but the search often misses such forms. The values aren't compared with those of the two as separate defects, which may cost less.", "Only the nearest neighbours are listed, so longer bonds may be left out.", "Every value leaves out spin–orbit coupling, which in r²SCAN narrows the host's gap by 0.02 eV (1%).", "The host was relaxed with its symmetry kept. On a coarser k-mesh that both codes took, VASP's gap with the supercell's PAW files differs from our DFT code's in HSE06 by −0.023 eV (−0.7%), and in DD-RSH-CAM by −0.018 eV (−0.4%).", "DD-RSH-CAM's share of exact exchange comes from the electronic permittivity in r²SCAN, and wasn't made self-consistent. Fitted to the screening in the random-phase approximation on r²SCAN's bands, its inverse range is 1.30 Å⁻¹.", "The search can still miss a lower structure. In 91 settled defects of a random sample, twelve further random starting structures at each charge that they held lowered the least energy at some Fermi level by over 0.1 eV in 11, in r²SCAN's first supercell. The median of those falls was 0.4 eV (17% of the gap), and the largest 1.9 eV. Counting unstable charges too, 27 of 424 states fell by over 0.1 eV. This record's search had one more round than was tested there, and how often that still misses a structure wasn't measured.", "To scale any error here, 0.1 eV is 3% of this crystal's gap in HSE06. The tests and other runs of ours that the methods' notes cite mostly used earlier builds of the programs."], "on r²SCAN": ["Aligned by the mean electrostatic potential, HSE06's valence-band top lies 0.45 eV below r²SCAN's, and its conduction-band bottom 0.22 eV above r²SCAN's, whose gap is 2.70 eV with the supercell's settings. Unless it is said below, a deep level stays put while those edges move, so its depth changes by that edge's shift.", "With r²SCAN, VASP also relaxed the states that are stable or nearly so in a larger supercell, of 128 atoms whose images lie 15.2 Å apart, and corrected them likewise. That changed their energies by +0.01 eV at +2, +0.02 eV at +1 and +0.02 eV at 0. The results include those changes, while the structures and the relaxation that follows a capture are the first cell's. Any other charge takes the change of the nearest one that was repeated. Counting from the valence-band top, the first cell alone gave (+2/+1) at 0.59 eV; (+1/0) at 1.68 eV.", "At a charge of +2, with two unpaired electrons and 74% of the atoms' spin on one Ni, it has 4 S at 2.31 Å and 1 Zn at 2.79 Å. At a charge of +1, with one unpaired electron and 83% of the atoms' spin on one Ni, it has 3 S at 2.21 to 2.26 Å and 3 Zn at 2.51 to 2.54 Å. At a charge of 0, it has 3 S at 2.22 to 2.25 Å and 3 Zn at 2.44 Å.", "At a charge of +1 the defect can capture an electron from the conduction-band bottom, which frees 1.69 eV. The atoms then move, by 1.8 amu^½ Å in mass-weighted distance, and give 0.35 eV to phonons, so the emission peaks at 1.34 eV. Of that relaxation, 0.13 eV is the correction for the cell's size, mostly for the ions' polarisation beyond it. The motion and its forces are only those within the cell. By the forces that set off that motion, the phonons' mean energy is 26 meV, and so the Huang–Rhys factor is 13. That makes the band 0.22 eV wide at half its height in the cold, and 0.33 eV at 300 K. The two states' parabolas cross 1.3 eV up, which is the classical barrier to capture without light. Any error in HSE06's gap passes into these energies. Stiff modes rule the phonons' mean energy, so the Huang–Rhys factor is a lower bound. This isn't the light of a transition within Ni's own d or f shells, which wasn't calculated. In our tests of an earlier version of this method in GaN, emission peaks were 0.15 to 0.9 eV too low, or 4 to 26% of its gap.", "Where Ni has a partly filled d or f shell, its levels are less sure, since r²SCAN misplaces such a shell. At a charge of +3 a state with one unpaired electron lay lowest in PBEsol, but had some of its charge in a band. So the one that was kept, with three unpaired electrons, may be an excited state, and that charge more stable than it seems. No run was made at a negative charge, since the search stops where PBEsol shows no level of the defect's own for more electrons, so such a state isn't ruled out.", "No formation energy is given at a charge of +3, where the spin that lay lowest in PBEsol had some of its charge in a band, so that the one that was kept may be an excited state.", "With the Fermi level less than 0.07 eV above the valence-band top its energy is below zero, so it would form until it had pushed the Fermi level back.", "HSE06 often makes so wide a gap too narrow, by a few tenths of an eV or, in the widest, by over 2 eV, so levels may lie further from one edge or both than is given, and one just inside the true gap may be missed. The edges' error also passes into the formation energies of charged states, and of those with a shallow or localised carrier.", "The chemical potentials rest on energies at 0 K in r²SCAN, by our DFT code, of the elements, the host and any competing phases, each relaxed within its symmetry and searched for lower magnetic states in small cells. Those phases were picked from lists of known and predicted crystals by earlier calculations and learned potentials' estimates, so one may have been missed. Unmeasured cells that seem to be only the host with a little of the guest weren't counted."], "on HSE06": ["Our DFT code then relaxed the perfect cell and five of the defect's structures in HSE06, on the same lattice. The perfect cell's atoms hardly moved. The valence-band top is the perfect cell's highest level, moved by HSE06's step from its k-point to the true top, and the gap of 3.4 eV is HSE06's by our DFT code.", "At each structure's end our DFT code searched for a lower electronic state, with the net spin free. The atoms were held in that search, so it can miss a state that is lower only once they have moved. For the states that count it found none more than 0.03 eV lower.", "With r²SCAN, VASP also relaxed the states that are stable or nearly so in a larger supercell, of 128 atoms whose images lie 15.2 Å apart, and corrected them likewise. That changed their energies by +0.01 eV at +2, +0.02 eV at +1 and +0.02 eV at 0. HSE06 wasn't run in that cell, and its energies at those charges are given the same changes. Any other charge takes the change of the nearest one that was repeated.", "As the Fermi level rises through the gap, the defect's charge goes from +2 to +1, then 0. (+2/+1) lies 0.40 eV above the valence-band top and 2.98 eV below the conduction-band bottom. (+1/0) lies 2.27 eV above the valence-band top and 1.11 eV below the conduction-band bottom. No negative state was found to be stable in the gap.", "Counting from the valence-band top, the study from r²SCAN's energies, in the same gap, has (+2/+1) at 0.60 eV; (+1/0) at 1.68 eV.", "At a charge of +2, with two unpaired electrons and 76% of the atoms' spin on one Ni, it has 4 S at 2.30 Å and 1 Zn at 2.80 Å. At a charge of +1, with one unpaired electron and 91% of the atoms' spin on one Ni, it has 4 S at 2.35 Å and 6 Zn at 2.75 to 2.85 Å. At a charge of 0, it has 3 S at 2.22 to 2.25 Å and 3 Zn at 2.44 Å.", "In HSE06 some of the charge is in a band at a charge of +3, so that state is left out.", "The defect's own relaxation in HSE06 gained 0.01 eV at +2, 0.13 eV at +1 and 0.00 eV at 0.", "At a charge of 0 the defect can capture a hole from the valence-band top, which frees 2.27 eV. The atoms then move, by 5.4 amu^½ Å in mass-weighted distance, and give 0.49 eV to phonons, so the emission peaks at 1.78 eV. Of that relaxation, 0.14 eV is the correction for the cell's size, mostly for the ions' polarisation beyond it. The motion and its forces are only those within the cell. By the forces that set off that motion, the phonons' mean energy is 23 meV, and so the Huang–Rhys factor is 22. That makes the band 0.25 eV wide at half its height in the cold, and 0.39 eV at 300 K. The two states' parabolas cross 1.6 eV up, which is the classical barrier to capture without light. Any error in HSE06's gap passes into these energies. Stiff modes rule the phonons' mean energy, so the Huang–Rhys factor is a lower bound. This isn't the light of a transition within Ni's own d or f shells, which wasn't calculated. This hybrid's light, as it's calculated here, wasn't checked against measurement.", "Where Ni has a partly filled d or f shell, its levels are less sure, since its starting structures and spins come from semilocal functionals, and a hybrid too can misplace such a shell. No run was made at a negative charge, since the search stops where PBEsol shows no level of the defect's own for more electrons, so such a state isn't ruled out.", "HSE06 often makes so wide a gap too narrow, by a few tenths of an eV or, in the widest, by over 2 eV, so levels may lie further from one edge or both than is given, and one just inside the true gap may be missed."], "on DD-RSH-CAM": ["Our DFT code then relaxed the perfect cell and five of the defect's structures in DD-RSH-CAM, on the same lattice. The perfect cell's atoms hardly moved. The valence-band top is the perfect cell's highest level, moved by DD-RSH-CAM's step from its k-point to the true top, and the gap of 4.1 eV is DD-RSH-CAM's by our DFT code. DD-RSH-CAM's share of exact exchange falls from 100% at short range to 18% at long range, which is the inverse of the crystal's electronic permittivity, and is half way between at 0.4 Å.", "At each structure's end our DFT code searched for a lower electronic state, with the net spin free. The atoms were held in that search, so it can miss a state that is lower only once they have moved. For the states that count it found none more than 0.03 eV lower.", "With r²SCAN, VASP also relaxed the states that are stable or nearly so in a larger supercell, of 128 atoms whose images lie 15.2 Å apart, and corrected them likewise. That changed their energies by +0.01 eV at +2, +0.02 eV at +1 and +0.02 eV at 0. DD-RSH-CAM wasn't run in that cell, and its energies at those charges are given the same changes. Any other charge takes the change of the nearest one that was repeated.", "As the Fermi level rises through the gap, the defect's charge goes from +2 to +1, then 0. (+2/+1) lies 1.71 eV above the valence-band top and 2.38 eV below the conduction-band bottom. (+1/0) isn't settled: at a charge of 0, a further electron may well be held like the one before it, but this method can't show by how much. It isn't known whether the defect can turn negative.", "Counting from the valence-band top, the study from r²SCAN's energies, in HSE06's gap of 3.4 eV, has (+2/+1) at 0.60 eV; (+1/0) at 1.68 eV. That puts (+2/+1) 2.77 eV and (+1/0) 1.69 eV below HSE06's conduction-band bottom.", "At a charge of +2, with two unpaired electrons and 90% of the atoms' spin on one Ni, it has 4 S at 2.33 Å and 1 Zn at 2.84 Å. At a charge of +1, with one unpaired electron and 97% of the atoms' spin on one Ni, it has 4 S at 2.35 to 2.38 Å and 6 Zn at 2.77 to 2.85 Å.", "At a charge of 0 it can rearrange, but the best such structure that was found misses being stable by 0.21 eV where it comes nearest: it has 3 S at 2.23 to 2.25 Å and 3 Zn at 2.43 Å.", "In DD-RSH-CAM some of the charge is in a band at a charge of +3, so that state is left out.", "The defect's own relaxation in DD-RSH-CAM gained 0.04 eV at +2, 0.28 eV at +1 and 0.01 eV at 0.", "At a charge of +2 the defect can capture an electron from the conduction-band bottom, which frees 2.38 eV. The atoms then move, by 2.2 amu^½ Å in mass-weighted distance, and give 0.43 eV to phonons, so the emission peaks at 1.96 eV. Of that relaxation, 0.13 eV is the correction for the cell's size, mostly for the ions' polarisation beyond it. The motion and its forces are only those within the cell. By the forces that set off that motion, the phonons' mean energy is 29 meV, and so the Huang–Rhys factor is 15. That makes the band 0.26 eV wide at half its height in the cold, and 0.37 eV at 300 K. The two states' parabolas cross 2.3 eV up, which is the classical barrier to capture without light. Any error in DD-RSH-CAM's gap passes into these energies. Stiff modes rule the phonons' mean energy, so the Huang–Rhys factor is a lower bound. This isn't the light of a transition within Ni's own d or f shells, which wasn't calculated. This hybrid's light, as it's calculated here, wasn't checked against measurement.", "Where Ni has a partly filled d or f shell, its levels are less sure, since its starting structures and spins come from semilocal functionals, and a hybrid too can misplace such a shell.", "These further numbers aren't settled. By DD-RSH-CAM's own states, at +3, +2, +1 and 0, (+1/0) lies 0.17 eV inside the conduction band."]}, "run_times": ["HSE06 single point, with a search for lower states, in our DFT code, 2 runs (54 to 55 atoms): 117 to 546 s each on 8 vCPUs (AMD EPYC).", "HSE06 relaxation, with a search for lower states, in our DFT code, 6 runs (54 to 55 atoms): 139 to 1,883 s each on 8 vCPUs (AMD EPYC, Intel Xeon).", "HSE06 band edges of the host in our DFT code (2 atoms): 5 s on 16 vCPUs (AMD EPYC).", "DD-RSH-CAM single point, with a search for lower states, in our DFT code, 2 runs (54 to 55 atoms): 439 to 4,396 s each on 8 vCPUs (Intel Xeon).", "DD-RSH-CAM relaxation, with a search for lower states, in our DFT code, 6 runs (54 to 55 atoms): 151 to 10,782 s each on 8 vCPUs (AMD EPYC, Intel Xeon).", "DD-RSH-CAM band edges of the host in our DFT code (2 atoms): 7 s on 16 vCPUs (AMD EPYC).", "HSE06 single point of a reference in our DFT code (1 atoms): 94 s on 8 vCPUs (AMD EPYC).", "r²SCAN single point, with a search for lower states, in our DFT code, 4 runs (54 to 55 atoms): 41 to 145 s each on 8 vCPUs (AMD EPYC, Intel Xeon).", "r²SCAN single point of a reference in our DFT code (1 atoms): 4 s on 8 vCPUs (AMD EPYC).", "G₀W₀ of the host in our DFT code (2 atoms): 8 s on 16 vCPUs (AMD EPYC).", "G₀W₀ of a doped supercell in our DFT code (55 atoms): 113 s on 16 vCPUs (Intel Xeon)."]}